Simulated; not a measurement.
{"formula": "CsAg5Te3", "space_group": "P4_2/mnm", "property": "relaxed structure and ground state", "method": {"name": "r²SCAN", "program": "dft", "spin_orbit_shift_from": {"band gap": "r²SCAN+SOC", "formation energy": "r²SCAN+SOC"}, "in_general": "The crystal is relaxed with density functional theory in a plane-wave PAW code, using r²SCAN, a meta-GGA functional, with spin. DFT starts from a learned potential's guess (PET-MAD or PET-OMat) where that lies near the starting structure, and from the starting structure too where the guess goes far. A few collinear magnetic orders are tried wherever a moment survives, and the relaxation keeps the starting symmetry unless such an order lowers it. All this is at 0 K, for perfectly ordered crystals, without zero-point energy, spin–orbit coupling, a Hubbard U or long-range dispersion forces."}, "caution": "Some of these results are doubtful; see the notes after them.", "structure": {"cell": {"a": 14.792, "c": 4.601}, "sites": [["Cs", "4f", 0.1111, 0.1111, 0], ["Ag", "4g", 0.1803, 0.8197, 0], ["Ag", "8i", 0.0155, 0.3974, 0], ["Ag", "8i", 0.2107, 0.4164, 0], ["Te", "4f", 0.3976, 0.3976, 0], ["Te", "8i", 0.1737, 0.6145, 0]], "relaxed_in": "r²SCAN", "starting_structure": "a measured one from the Crystallography Open Database", "before_relaxation": {"space_group": "P4_2/mnm", "cell": {"a": 14.672, "c": 4.601}, "sites": [["Cs", "4f", 0.1133, 0.1133, 0], ["Ag", "4g", 0.1762, 0.8238, 0], ["Ag", "8i", 0.0177, 0.3955, 0], ["Ag", "8i", 0.2142, 0.4184, 0], ["Te", "4f", 0.4003, 0.4003, 0], ["Te", "8i", 0.1721, 0.6154, 0]]}}, "values": {"volume_Å3_per_atom": 27.97, "density_g_per_cm3": 6.96, "formation_energy_eV_per_atom": -0.366, "cohesive_energy_eV_per_atom": 2.79, "band_gap_eV": 0.25, "least_direct_gap_eV": 0.25, "formation_energy_with_spin_orbit_eV_per_atom": -0.36, "band_gap_with_spin_orbit_eV": 0.14, "magnetic_order": "none"}, "measured": ["Measured at an unlisted temperature: a = 14.672 Å and c = 4.601 Å (Li et al., Journal of Alloys and Compounds, 1995; COD 1509919). The relaxed volume is 1.6% larger. In the measured cell, the relaxed fractional coordinates put every atom within 0.09 Å of its measured place."], "notes_on_the_results": {"notes": ["Relaxed CsAg₅Te₃: space group P4_2/mnm, 36 atoms in the primitive cell, 27.97 Å³ per atom, 6.96 g/cm³", "Neighbours: Cs has 8 Te (4 at 3.91 and 4 at 3.93 Å) [CsTe₈ cube]. Ag1 has 4 Te (2 at 2.82 and 2 at 3.04 Å) and 4 Ag at 3.15 Å [AgTe₄ tetrahedron, angles 94 to 113°]. Ag2 has 3 Te (1 at 2.80 and 2 at 2.92 Å) and 8 Ag (1 at 2.90, 1 at 3.07 and 6 at 3.16 Å). Ag3 has 4 Te (1 at 2.78, 1 at 2.98 and 2 at 3.02 Å) and 5 Ag (1 at 2.90, 2 at 3.15 and 2 at 3.16 Å) [AgTe₄ tetrahedron, angles 99 to 115°]. Te1 has 4 Ag (2 at 2.78 and 2 at 2.82 Å) and 4 Cs at 3.91 Å [TeAg₄Cs₄ square antiprism]. Te2 has 7 Ag at 2.80 to 3.04 Å and 2 Cs at 3.93 Å.", "Formation energy: −0.366 eV per atom, from bcc Cs (space group Im-3m), fcc Ag (space group Fm-3m) and trigonal Te (space group P3_121).", "Magnetism: no moments survive from a start with parallel spins.", "Band gap (r²SCAN): 0.25 eV, direct, at Γ.", "Band gap in r²SCAN, with spin–orbit coupling: 0.14 eV, against 0.25 eV without it. The edges weren't searched for, so the gap with it may be narrower. With it the gap is direct, or nearly so. The gaps alone don't show whether the coupling has inverted the bands.", "In r²SCAN the coupling raises the formation energy by 0.006 eV per atom, to −0.360."], "on_the_method": {"caveats": ["The edges weren't searched for, so the gap with spin–orbit coupling may be narrower. With it the gap is direct, or nearly so."]}}, "run_times": {"this_calculation": ["The learned potential PET-MAD, first guess at the structure, which DFT may not use (36 atoms): 12 s on 4 vCPUs (AMD EPYC).", "r²SCAN single point, 4 runs (36 atoms, 12 k-points): from 22 s (light settings) to 56 s (spin-polarised) on 4 vCPUs (AMD EPYC), summing to 2.4 min.", "r²SCAN single point, 2 runs (36 atoms): 20 s (40 k-points) and 21 s (48 k-points) on 16 vCPUs (AMD EPYC).", "r²SCAN relaxation (36 atoms, 20 k-points, 5 steps): 51 s on 16 vCPUs (AMD EPYC).", "r²SCAN single point with band energies, 2 runs (36 atoms, 32 k-points): 21 s (bands at 3 k-points) and 93 s (bands at 39 k-points) on 16 vCPUs.", "r²SCAN+SOC single point with band energies (36 atoms, 12 k-points, bands at 9 k-points): 72 s on 16 vCPUs (AMD EPYC).", "Together these used 85 vCPU-minutes."]}}